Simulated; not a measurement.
{"material": "Pmmn CuTe(001) on P2₁/m Ir₄Si₅(001)", "family": "joints between two conductors", "design": {"substrate": "Ir4Si5", "film": "CuTe", "fit": 1}, "method": "One abrupt interface between two stoichiometric slabs in vacuum, at 0 K, with the film strained to the substrate. Indices are on the axes of each space group's standard setting. Each crystal was relaxed beforehand in r²SCAN+rVV10 in VASP. The learned potential PET-MAD ranked its faces and endings, and with D3 chose the arrangement, and but for magnetic metals and some other magnets set the film's thinning and inner displacements and each slab's far face, which DFT holds as they are. r²SCAN+rVV10 in our DFT code (PAW, 480 eV, dipole correction) relaxed up to 6 Å on each side of the interface, and the same atoms of each slab alone, for up to three pairs of endings. The values are those of the pair with the highest work of separation less the cost of its two cuts, which is the potential's less what the bare slabs gain in DFT.", "check_against_measurements": {"summary": "The works were compared with published values for 30 pairs. The 6 pairs of solid elements, whose values rest on estimated surface energies, were 0.27 J/m² off (root mean square), but the 24 of a metal on a carbide, nitride or boride, mostly measured as liquid drops and then raised by 28% (the median by which the solid metals' calculated surface energies exceed their liquids' measured surface tensions), were 1.3 J/m² too high on average, and their differences hardly beat predicting none (1.15 against 1.26 J/m²). The work functions of 41 faces, nearly all of elements, were 0.31 eV off, and 0.11 eV too low on average. Works between other compounds, and the distance, are unchecked. About a fifth of the library was added after this comparison: most of its magnets, ordered alloys and semimetals, every crystal of over 24 atoms, and those with Pr, Nd or a noble gas.", "properties": {"work of separation": {"bar": "missed, with an error in a change of 1.18 J/m², against a bar of 0.45 and 1.44 for predicting no change", "least_change_taken_as_resolved": "1.45 J/m²"}, "contact potential": {"bar": "missed, with an error in a change of 0.41 eV, against a bar of 0.30 and 0.82 for predicting no change", "least_change_taken_as_resolved": "0.45 eV"}}}, "warnings": ["Nothing tests how far the two crystals would react in time, or whether this interface could be grown. Other faces, endings or oxygen contents can give very different values."], "substrate": {"formula": "Ir4Si5", "space_group": "P2_1/m", "lattice_lengths_A": [5.893, 3.611, 12.346], "face": "(001)", "cells_in_the_ending": 1, "outer_planes_before_relaxing": "Si, Si at 1.0 Å, Ir₂ at 1.6 Å, Si at 2.7 Å", "on_the_relaxed_bare_face": "each element's outermost atom lies at a depth of 0.0 Å for Si and 1.4 Å for Ir", "bare_work_function_eV": 4.32}, "film": {"formula": "CuTe", "space_group": "Pmmn", "lattice_lengths_A": [3.195, 3.984, 7.101], "face": "(001)", "cells_in_the_ending": 1, "outer_planes_before_relaxing": "Te, Cu at 1.7 Å, Cu at 2.2 Å", "on_the_relaxed_bare_face": "each element's outermost atom lies at a depth of 0.0 Å for Te and 1.7 Å for Cu", "note": "The lattice lengths are the unstrained crystal's, and the bare levels the strained film's.", "bare_work_function_eV": 4.45}, "fit": "7 cells of CuTe(001) on 4 of Ir₄Si₅(001), with [2-10] along [010], in 85.1 Å² and 128 atoms; the film is strained by −0.3% and −4.2% in the plane and +2.4% along its normal", "values": {"work_of_separation_J_per_m2": 0.86, "shortest_distance_across_A": 2.61, "contact_potential_eV": 0.14}, "standard_errors": {"work_of_separation_J_per_m2": 0.07, "contact_potential_eV": 0.24, "shortest_distance_across_A": 0.05}, "definitions": {"work_of_separation_J_per_m2": "The energy to part the interface into two relaxed slabs, with the film still strained.", "shortest_distance_across_A": "The shortest distance between an atom of the substrate and one of the film.", "contact_potential_eV": "The film's work function less the substrate's, on the bare faces that join.", "standard_errors": "Rough allowances for tied endings, a field in a slab, charge in r²SCAN's bands or a semimetal's gap on the k-mesh. They aren't statistical, and leave out the method's own error."}, "search": ["the learned potential PET-MAD, with D3's dispersion, relaxed 30 placings of 3 pairs of endings, and has a work of separation of 0.97 J/m² for this one", "Ir₄Si₅ ends, before relaxing and in one cell of its face, in Si, Si at 1.0 Å, Ir₂ at 1.6 Å, Si at 2.7 Å", "CuTe ends, before relaxing and in one cell of its face, in Te, Cu at 1.7 Å, Cu at 2.2 Å"], "other_endings": ["in the same DFT with Ir₄Si₅ ending in Si, Ir at 0.3 Å, Ir at 1.5 Å, Si at 1.9 Å, which ranks 0.16 J/m² behind: contact potential −0.34 eV and work of separation 0.72 J/m², with a bare work function of 4.79 eV for Ir₄Si₅ and Te–Si nearest across (its joined cell's furthest atom, of Si, moved 0.45 Å)", "in the same DFT with Ir₄Si₅ ending in Ir, Si at 0.3 Å, Si at 1.1 Å, Si at 2.1 Å, which ranks 0.30 J/m² behind: contact potential −0.66 eV and work of separation 0.73 J/m², with a bare work function of 5.11 eV for Ir₄Si₅ and Te–Ir nearest across (its joined cell's furthest atom, of Si, moved 0.44 Å)", "another pair of endings ties with the first, in this ranking or in the potential's alone, so its values could have come first"], "bonding": "shortest distance across 2.61 Å (Te–Si, the film's atom first); contacts within 1.17 times their covalent radii and 0.7 Å of both atoms' shortest: Te–Si 4.7 per nm² at 2.61–2.86 Å", "structure": {"cell_A": [[-7.223, 0.0, 0.0], [-3.611, -11.786, 0.0], [0.0, 0.0, 38.4]], "symbols": "Si Ir Ir Si Si Si Ir Ir Si Si Ir Ir Si Si Ir Ir Si Si Si Ir Ir Si Si Si Ir Ir Si Si Ir Ir Si Si Ir Ir Si Si Si Ir Ir Si Si Si Ir Ir Si Si Ir Ir Si Si Ir Ir Si Si Si Ir Ir Si Si Si Ir Ir Si Si Ir Ir Si Si Ir Ir Si Si Te Cu Cu Te Te Cu Cu Te Te Cu Cu Te Te Cu Cu Te Te Cu Cu Te Te Cu Cu Te Te Cu Cu Te Te Cu Cu Te Te Cu Cu Te Te Cu Cu Te Te Cu Cu Te Te Cu Cu Te Te Cu Cu Te Te Cu Cu Te", "substrate_atoms": 72, "positions_from_the_learned_potential_A": [[-4.51, -5.39, 6.98], [-6.32, -0.93, 7.34], [-4.52, -3.44, 8.4], [-6.32, -4.97, 8.75], [-6.32, -1.75, 9.5], [-4.51, -4.45, 10.52], [-6.32, -5.77, 11.09], [-4.52, -2.19, 11.13], [-6.32, -3.48, 12.2], [-4.51, -0.6, 12.97], [-6.34, -5.21, 13.9], [-4.53, -2.85, 13.85], [-6.33, -1.57, 14.83], [-4.5, -4.5, 15.56], [-6.25, -5.8, 16.67], [-4.47, -2.25, 16.6], [-6.32, -3.49, 17.29], [-4.48, -0.38, 17.98], [-8.13, -5.39, 6.98], [-2.71, -0.93, 7.34], [-8.13, -3.44, 8.4], [-2.71, -4.97, 8.75], [-2.71, -1.75, 9.5], [-8.12, -4.45, 10.52], [-2.71, -5.77, 11.09], [-0.9, -2.19, 11.13], [-2.71, -3.48, 12.2], [-0.9, -0.61, 12.98], [-2.7, -5.22, 13.88], [-0.89, -2.87, 13.86], [-2.7, -1.57, 14.78], [-8.15, -4.59, 15.63], [-2.8, -5.84, 16.66], [-0.99, -2.34, 16.59], [-2.75, -3.61, 17.4], [-0.98, -0.62, 18.15], [-4.51, -11.29, 6.98], [-6.32, -6.83, 7.34], [-4.52, -9.33, 8.4], [-6.32, -10.86, 8.75], [-6.32, -7.65, 9.5], [-4.51, -10.34, 10.52], [-6.32, -11.66, 11.09], [-4.52, -8.08, 11.13], [-6.32, -9.37, 12.2], [-4.52, -6.47, 12.97], [-6.32, -11.11, 13.87], [-4.53, -8.74, 13.83], [-6.32, -7.45, 14.82], [-4.48, -10.37, 15.55], [-6.23, -11.66, 16.61], [-4.43, -8.15, 16.56], [-6.31, -9.36, 17.19], [-4.57, -6.45, 18.23], [-8.13, -11.29, 6.98], [-2.71, -6.83, 7.34], [-8.13, -9.33, 8.4], [-9.93, -10.86, 8.75], [-2.71, -7.65, 9.5], [-8.12, -10.34, 10.52], [-9.93, -11.66, 11.09], [-8.13, -8.08, 11.13], [-9.93, -9.37, 12.2], [-8.12, -6.51, 12.97], [-9.92, -11.1, 13.9], [-8.11, -8.76, 13.87], [-2.71, -7.47, 14.77], [-8.15, -10.49, 15.61], [-10.04, -11.74, 16.72], [-8.24, -8.22, 16.61], [-9.98, -9.5, 17.46], [-8.12, -6.36, 17.98], [-5.9, -5.32, 31.42], [-6.94, -7.0, 29.75], [-7.19, -4.47, 29.15], [-8.23, -6.15, 27.49], [-5.94, -5.35, 24.33], [-6.84, -7.09, 22.65], [-7.18, -4.49, 22.1], [-8.3, -6.15, 20.54], [-7.97, -8.68, 31.42], [-9.0, -10.37, 29.75], [-9.26, -7.84, 29.15], [-3.07, -9.52, 27.49], [-8.0, -8.67, 24.34], [-8.98, -10.43, 22.75], [-9.24, -7.94, 22.1], [-3.08, -9.55, 20.37], [-6.42, -0.27, 31.42], [-7.45, -1.95, 29.75], [-4.1, -11.2, 29.15], [-1.52, -1.1, 27.49], [-6.45, -0.29, 24.35], [-7.34, -2.02, 22.71], [-4.16, -11.13, 22.16], [-1.49, -1.1, 20.59], [-1.26, -3.63, 31.42], [-2.29, -5.32, 29.75], [-2.55, -2.79, 29.15], [-3.58, -4.47, 27.49], [-1.25, -3.64, 24.34], [-2.47, -5.17, 22.69], [-2.65, -2.75, 22.17], [-3.63, -4.41, 20.3], [-3.32, -7.0, 31.42], [-4.36, -8.69, 29.75], [-4.61, -6.15, 29.15], [-5.65, -7.84, 27.49], [-3.29, -6.96, 24.31], [-4.43, -8.59, 22.71], [-4.66, -6.12, 22.06], [-5.58, -7.89, 20.34], [-5.39, -10.37, 31.42], [-2.81, -0.27, 29.75], [-6.68, -9.52, 29.15], [-7.71, -11.21, 27.49], [-5.34, -10.32, 24.39], [-2.89, -0.2, 22.83], [-6.65, -9.56, 22.17], [-7.78, -11.16, 20.42], [-3.84, -1.95, 31.42], [-4.87, -3.63, 29.75], [-5.13, -1.1, 29.15], [-6.16, -2.79, 27.49], [-3.87, -1.97, 24.39], [-4.91, -3.64, 22.71], [-5.07, -1.16, 22.07], [-6.14, -2.84, 20.35]], "relaxed_positions_A": [[-4.51, -5.39, 6.98], [-6.32, -0.93, 7.34], [-4.52, -3.44, 8.4], [-6.32, -4.97, 8.75], [-6.32, -1.75, 9.5], [-4.51, -4.45, 10.52], [-6.32, -5.77, 11.09], [-4.52, -2.19, 11.13], [-6.32, -3.48, 12.2], [-4.52, -0.61, 12.99], [-6.33, -5.21, 13.89], [-4.52, -2.86, 13.87], [-6.32, -1.57, 14.81], [-4.51, -4.54, 15.56], [-6.29, -5.82, 16.68], [-4.51, -2.32, 16.63], [-6.33, -3.56, 17.3], [-4.49, -0.44, 17.99], [-8.13, -5.39, 6.98], [-2.71, -0.93, 7.34], [-8.13, -3.44, 8.4], [-2.71, -4.97, 8.75], [-2.71, -1.75, 9.5], [-8.12, -4.45, 10.52], [-2.71, -5.77, 11.09], [-0.9, -2.19, 11.13], [-2.71, -3.48, 12.2], [-0.9, -0.6, 13.01], [-2.71, -5.21, 13.88], [-0.89, -2.87, 13.86], [-2.71, -1.58, 14.78], [-8.14, -4.57, 15.58], [-2.74, -5.84, 16.68], [-0.93, -2.35, 16.59], [-2.72, -3.59, 17.33], [-0.95, -0.58, 18.1], [-4.51, -11.29, 6.98], [-6.32, -6.83, 7.34], [-4.52, -9.33, 8.4], [-6.32, -10.86, 8.75], [-6.32, -7.65, 9.5], [-4.51, -10.34, 10.52], [-6.32, -11.66, 11.09], [-4.52, -8.08, 11.13], [-6.32, -9.37, 12.2], [-4.52, -6.49, 12.99], [-6.34, -11.11, 13.87], [-4.51, -8.76, 13.84], [-6.32, -7.46, 14.8], [-4.5, -10.41, 15.54], [-6.27, -11.7, 16.63], [-4.49, -8.2, 16.57], [-6.31, -9.44, 17.25], [-4.54, -6.45, 18.13], [-8.13, -11.29, 6.98], [-2.71, -6.83, 7.34], [-8.13, -9.33, 8.4], [-9.93, -10.86, 8.75], [-2.71, -7.65, 9.5], [-8.12, -10.34, 10.52], [-9.93, -11.66, 11.09], [-8.13, -8.08, 11.13], [-9.93, -9.37, 12.2], [-8.13, -6.51, 13.0], [-9.92, -11.1, 13.89], [-8.12, -8.76, 13.88], [-2.71, -7.47, 14.79], [-8.14, -10.47, 15.59], [-9.99, -11.73, 16.71], [-8.16, -8.24, 16.63], [-9.96, -9.47, 17.36], [-8.13, -6.39, 18.02], [-5.93, -5.31, 31.62], [-6.96, -6.99, 29.95], [-7.22, -4.46, 29.35], [-8.25, -6.14, 27.69], [-5.98, -5.33, 24.43], [-6.86, -7.08, 22.75], [-7.2, -4.48, 22.19], [-8.34, -6.13, 20.61], [-8.0, -8.67, 31.62], [-9.03, -10.36, 29.95], [-9.28, -7.83, 29.35], [-3.09, -9.51, 27.69], [-8.02, -8.65, 24.42], [-9.01, -10.42, 22.82], [-9.24, -7.95, 22.17], [-3.12, -9.54, 20.46], [-6.45, -0.26, 31.62], [-7.48, -1.94, 29.95], [-4.12, -11.19, 29.35], [-1.55, -1.09, 27.69], [-6.47, -0.26, 24.43], [-7.36, -2.0, 22.77], [-4.19, -11.13, 22.22], [-1.55, -1.07, 20.6], [-1.29, -3.62, 31.62], [-2.32, -5.31, 29.95], [-2.58, -2.77, 29.35], [-3.61, -4.46, 27.69], [-1.28, -3.58, 24.42], [-2.53, -5.11, 22.82], [-2.68, -2.7, 22.23], [-3.65, -4.4, 20.42], [-3.35, -6.99, 31.62], [-4.38, -8.67, 29.95], [-4.64, -6.14, 29.35], [-5.67, -7.83, 27.69], [-3.33, -6.95, 24.39], [-4.44, -8.57, 22.76], [-4.7, -6.09, 22.15], [-5.62, -7.84, 20.4], [-5.42, -10.36, 31.62], [-2.84, -0.26, 29.95], [-6.7, -9.51, 29.35], [-7.74, -11.19, 27.69], [-5.38, -10.3, 24.45], [-2.94, -0.16, 22.91], [-6.69, -9.52, 22.22], [-7.78, -11.15, 20.45], [-3.87, -1.94, 31.62], [-4.9, -3.62, 29.95], [-5.16, -1.09, 29.35], [-6.19, -2.78, 27.69], [-3.9, -1.93, 24.48], [-4.93, -3.62, 22.81], [-5.08, -1.13, 22.13], [-6.19, -2.81, 20.46]], "largest_force_eV_per_A": 0.053}, "run_times": ["structure search with the learned potential PET-MAD and D3 (128 atoms): 196 s on 16 vCPUs (AMD EPYC).", "r²SCAN+rVV10 relaxation of a slab in our DFT code, 7 runs (56 to 128 atoms): 50 to 612 s each on 16 vCPUs (AMD EPYC, Intel Xeon).", "r²SCAN+rVV10 single point of a slab in our DFT code, 3 runs (128 atoms): 218 to 349 s each on 60 vCPUs (AMD EPYC, Intel Xeon).", "r²SCAN+rVV10 single point of a slab in our DFT code, 4 runs (56 to 72 atoms): 65 to 454 s each on 16 vCPUs (AMD EPYC, Intel Xeon)."]}